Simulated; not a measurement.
{"formula": "MgCd4S5", "space_group": "I-4", "property": "point defect", "of": {"defect": "In on Cd's site"}, "method": {"name": "r²SCAN+rVV10 supercell at one k-point, searched from several starting structures in PBEsol, corrected for its size, and set against HSE06's band edges", "program": "VASP 6.6.1, with our DFT code for the band edges and the permittivity, and pydefect 0.10.1 for the correction"}, "notes": ["Charges from +1 to −1 were calculated, in a supercell of 50 atoms whose images lie 10.9 Å apart. There, at one mean-value k-point, away from Γ, VASP relaxed nine defect structures with PBEsol, and then, with r²SCAN+rVV10, the best at each charge that the defect held. A relaxation stops, often at its first step in the second functional, once it is predicted to gain under 4 meV more in the first or 8 meV in the second, and that gain is counted. One that runs out of steps may have up to 50 meV left. The size correction (after Kumagai and Oba) uses a static permittivity of 8.2.", "The remaining notes are on the crystal's structure and ground state.", "The gap in r²SCAN+rVV10 is typically 20 to 30% too narrow, by our tests."], "caution": "Some of these results are doubtful; see the notes after them.", "structure": {"cell": {"a": 9.181, "c": 5.81}, "sites": [["Mg", "2a", 0, 0, 0], ["Cd", "8g", 0.1005, 0.2981, 0.5008], ["S", "2c", 0, 0.5, 0.25], ["S", "8g", 0.0966, 0.8053, 0.7585]], "relaxed_in": "r²SCAN+rVV10", "starting_structure": "a calculated one, made by putting other elements into a structure from the Materials Project or the Crystallography Open Database and relaxing it with the learned potential PET-OMat"}, "values": {"host_band_gap_eV": 2.58, "stable_charges": [1, 0], "transition_levels": [{"charges": "+1/0", "above_valence_band_eV": 2.54, "below_conduction_band_eV": 0.04, "kind": "shallow donor"}], "formation_energy_with_fermi_level_at_valence_band_top_eV": {"+1": -1.79, "0": 0.76}, "formation_energy_with_fermi_level_in_mid_gap_eV": -0.5, "growth_for_these_energies": {"favours_the_defect": "most", "chemical_potentials_from_elements_at_0_K_eV": {"In": 0.0, "Cd": -0.16}, "in_equilibrium_with": ["the phases into which the crystal would decompose, in its place", "solid CdS from the Materials Project", "solid InS from the Materials Project"]}}, "ground_state": {"method": "r²SCAN+rVV10", "program": "our DFT code", "energy_above_hull_meV_per_atom": 14, "magnetic_order": "none"}, "notes_on_the_results": {"notes": ["Aligned by the mean electrostatic potential, HSE06's valence-band top lies 0.38 eV below r²SCAN+rVV10's, and its conduction-band bottom 0.23 eV above r²SCAN+rVV10's, whose gap is 1.97 eV with the supercell's settings. Unless it is said below, a deep level stays put while those edges move, so its depth changes by that edge's shift.", "The level (+1/0) is shallow: no deeper state of its electron was found by a search that began in PBEsol, and a hydrogen-like model with a calculated band mass of 0.2 free-electron masses binds it by roughly 0.04 eV.", "At a charge of +1, it has 4 S at 2.46 Å, where Cd had 4 S at 2.53 Å.", "These energies put the crystal 14 meV per atom above its competing phases of other formulas, which is within the functional's error, so it is taken as level with them, which narrows the chemical potentials' range or fixes them.", "With the Fermi level at the valence-band top, the formation energy is 4.09 eV at a charge of −1. By these runs that charge is never stable, and in a larger cell the defect may not keep it.", "With the Fermi level less than 1.79 eV above the valence-band top its energy is below zero, so it would form until it had pushed the Fermi level back.", "Only the nearest neighbours are listed, so longer bonds may be left out. HSE06 often makes so wide a gap too narrow, by a few tenths of an eV or, in the widest, by over 2 eV, so levels may lie further from one edge or both than is given, and one just inside the true gap may be missed. The edges' error also passes into the formation energies of charged states, and of those with a shallow or localised carrier."], "on_the_method": {"known_error": "Twenty donors' levels were 0.15 eV from measured ones on average, but the seven deeper than 0.1 eV were 0.4 off and the worst 1.4; formation energies were 0.5 eV off for Schottky and Frenkel pairs, nearly all in halides, and a like calculation of neutral oxygen vacancies was 0.8 eV off."}}, "run_times": {"this_property": ["Our DFT code, r²SCAN single point, 2 runs (10 atoms): 8 s (45 k-points) and 16 s (160 k-points) on 4 vCPUs (AMD EPYC).", "Our DFT code, r²SCAN single point with band energies, 2 runs (10 atoms, 45 k-points): 8 s (bands at 3 k-points) and 15 s (bands at 42 k-points) on 4 vCPUs (AMD EPYC).", "Our DFT code, HSE06 single point (10 atoms, 45 k-points): 36 s on 16 vCPUs (AMD EPYC).", "Our DFT code, r²SCAN single point with band energies (10 atoms, 5×5×5 k-mesh, bands at 4 k-points): 12 s on 4 vCPUs (AMD EPYC).", "Our DFT code, r²SCAN DFPT Γ-point phonons, permittivity and Born charges with their ground state (10 atoms, 81 k-points, further k-points of its own for the field's response): 50 s on 16 vCPUs (AMD EPYC).", "pydefect, finite-size charge corrections, 14 runs: 2 to 4 s each on 4 vCPUs (AMD EPYC), summing to 38 s.", "Its runs, timed or not, include those on the perfect crystal, and any on an element, but not those behind its hull of competing phases."]}}